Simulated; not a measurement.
{"material": "HfO2 with Ca on 6.25% of the cation sites and compensating vacancies on 3.12% of the O sites, as a (001) film at +2% biaxial strain", "series": ["HfO2 with n Ca on cation sites and n anion vacancies, in a cell of 32 formula units, as a (001) film at +2% strain: the number n changes", "Fluorite oxides with 2 Ca on cation sites and 2 anion vacancies, in a cell of 32 formula units, as a (001) film at +2% strain: the host changes", "HfO2 with 2 X on cation sites and 2 anion vacancies, in a cell of 32 formula units, as a (001) film at +2% strain: the element X changes", "HfO2 with 2 Ca on cation sites and 2 anion vacancies, in a cell of 32 formula units, as a (001) film: the strain changes"], "method": "Plane-wave PAW DFT in our DFT code, with static nuclei, in a neutral periodic cell of 32 formula units, Hf30Ca2O62. Structures were searched with the learned potential PET-MAD, which also proposed the steps, and relaxed on r²SCAN+rVV10's forces at the k-point (¼, ¼, ¼). Values in r²SCAN, PBEsol and LDA are each relaxed again in that functional, on its own lattice, and HSE06's are single points on the r²SCAN+rVV10 structures. Energies, gaps and charges are taken on four k-points that include Γ, after a search for lower electronic states, which also tries spin in the main method, and in the others if the gap is narrow. A gap is between the last filled and the first empty level there, a defect's included. The smooth cutoff is centred at 570 eV, or 510 eV in HSE06. The film is a bulk cell with no surfaces, whose plane is held at this strain from the same composition's stress-free polar phase (positive is tensile). It can stretch and shear out of that plane. The polar phase's long axis is a, its polar and spacer layers alternate along b, and its polar axis is c. Space groups are those of the pure oxides. The starting state was tested for a plateau by relaxing its atoms further, towards 0.001 eV/Å, and then its cell if they moved, and any fall of over 0.5 meV per formula unit was kept. The reversed states and any minimum on a route weren't tested so. The cations are in one fixed quasi-random arrangement. Coordinations are Hoppe's effective ones, with their weighted bond lengths. The dopants' and vacancies' sites aren't searched again in the reversed state, so it can differ in energy. Uniform reversal is a climbing elastic band on which the rows of anions along c are held in step, as is the ions' net shift along a and b. The atoms are otherwise free. A barrier is its top over the starting state. That top wasn't tested for a second unstable direction, so a lower way may lie beside it. The polarisation is half the charge that a reversal moves along c, by Berry phases. Those phases, and the images' and the reversed state's energies, are at (¼, ¼, ¼). The steepest slope is the field along c at which the band's own path would run downhill throughout. Nothing is relaxed in a field, so it only estimates the intrinsic coercive field. Real films switch by nuclei and moving walls, at lower fields. The free path holds no atoms, and its barrier depends on the cell's size. It was searched with PET-MAD, on which its way between the saddles rests. The other methods have only the saddle that is highest in the main one.", "known_errors": ["The checks against measurements give mean differences, for r²SCAN+rVV10 unless another method is named. Our marks were set beforehand. A value's is in brackets, and changes between compositions or stresses have to be within 50% of their size, with 80% going the right way.", "The polarisation by the tetragonal route, against spontaneous ones inferred from Y-doped HfO2 films: 12% off on 3 values (mark 20%). This met our marks.", "That polarisation, against √3 times the remanent one of (111) HfO2 films with Ce, Y or Zr: 2.1 times as large on 5 values (mark 20%); the changes are 46% off; 2 of 2 go the right way. This missed our marks. A remanent value counts only the part of a film that is polar and switches.", "The steepest slope of a uniform reversal's energy against its polarisation, on the route where it's least, against the coercive fields along c of (111) HfO2 films with Ce, Y or Zr: 7.7 times as large on 5 values (mark 50%). This missed our marks. Films switch by nuclei and moving walls.", "Barriers have no measured values. Other dopants weren't checked, nor the effects of vacancies or strain.", "VASP's r²SCAN+rVV10 differs by 4% on 22 barriers (of 74 meV per formula unit on average).", "In undoped crystals, on 24 barriers (of 106 meV per formula unit on average), the differences from the RPA are 5% for r²SCAN+rVV10, 7% for r²SCAN, 5% for PBEsol, 9% for LDA and 12% for HSE06.", "The free path is searched twice, the second time harder, and the lower sound one is kept. ", "Our DFT code warns that the Berry phases' mesh is coarse, but 2×2×4 k-points changed 15 polarisations by 0.3% at most.", "Another quasi-random arrangement of the dopants changed 48 uniform barriers by 11% on average, and 37 meV per formula unit at most."], "doubts": ["Some of these results are doubtful; see the notes after them."], "starting_state": {"r²SCAN+rVV10": {"a_b_c_A": [5.346, 5.123, 5.026], "angles_deg": [89.9, 90.0, 90.0], "volume_per_cation_site_A3": 34.41, "by_element": {"Ca": {"coordination": 5.9, "bond_A": 2.324, "bader_charge_e": 1.59}, "Hf": {"coordination": 6.4, "bond_A": 2.135, "bader_charge_e": 2.73}, "O": {"coordination": 3.3, "bond_A": 2.14, "bader_charge_e": -1.37}}, "mean_anion_shifts_from_fluorite_A": {"tetragonal_along_a": 0.359, "polar_along_c": 0.247, "antipolar_along_c": 0.259}, "mean_stress_in_the_plane_GPa": 8.0}, "gap_eV": {"r²SCAN+rVV10": 3.96, "HSE06": 5.11}}, "uniform_reversal": {"by the tetragonal structure": {"motion": "The threefold oxygens go back through their fluorite sites, and the same layers end polar.", "barrier_meV_per_formula_unit": {"r²SCAN+rVV10": 52.0, "PBEsol": 49.1, "LDA": 51.8, "HSE06": 49.4}, "polarisation_uC_per_cm2": {"r²SCAN+rVV10": 38.0, "PBEsol": 38.7, "LDA": 42.3}, "steepest_slope_as_a_field_there_and_back_MV_per_cm": {"r²SCAN+rVV10": [10.9, 48.8], "LDA": [12.3, 45.7]}, "reversed_state's_energy_meV_per_formula_unit": {"r²SCAN+rVV10": 33.9, "PBEsol": 29.9, "LDA": 31.5}, "no_field": "In PBEsol the band takes another way, or is too irregular for one.", "r²SCAN+rVV10": {"band": "It began as a straight one by the undistorted tetragonal structure, since a band by way of the relaxed tetragonal minimum was higher.", "anions'_mean_travel_against_the_cations_A": 0.454, "effective_charge_of_an_anion_over_that_travel_e": -1.86, "images": {"charge_switched_uC_per_cm2": [0.0, 5.3, 10.5, 16.0, 21.5, 26.8, 31.1, 36.6, 41.9, 41.7, 41.4, 41.2, 40.7, 41.5, 43.2, 44.3, 45.4, 49.4, 52.9, 56.5, 60.5, 64.7, 68.9, 72.5, 76.0], "energy_meV_per_formula_unit": [0.0, 5.1, 16.1, 28.9, 40.2, 47.0, 48.3, 46.4, 43.6, 47.5, 51.9, 51.3, 47.4, 40.0, 29.8, 19.5, 12.7, 12.5, 14.3, 19.2, 27.7, 32.8, 33.7, 34.4, 33.9], "largest_force_left_eV_per_A": 0.08}}, "top": {"r²SCAN+rVV10": {"a_b_c_A": [5.346, 5.123, 5.027], "angles_deg": [91.7, 88.1, 90.0], "volume_per_cation_site_A3": 34.38, "by_element": {"Ca": {"coordination": 6.3, "bond_A": 2.327, "bader_charge_e": 1.59}, "Hf": {"coordination": 5.9, "bond_A": 2.117, "bader_charge_e": 2.73}, "O": {"coordination": 3.0, "bond_A": 2.124, "bader_charge_e": -1.37}}, "mean_anion_shifts_from_fluorite_A": {"tetragonal_along_a": 0.319, "polar_along_c": -0.001, "antipolar_along_c": -0.029}, "mean_stress_in_the_plane_GPa": 6.0}, "gap_eV": {"r²SCAN+rVV10": 4.39, "HSE06": 5.55}}}, "with the layers changing roles": {"motion": "The spacer layers turn polar as the polar ones turn into spacers. Halfway is the Pbcn structure, or the tetragonal one where the antipolar shift vanishes.", "barrier_meV_per_formula_unit": {"r²SCAN+rVV10": 33.2, "PBEsol": 31.8, "LDA": 41.2}, "polarisation_uC_per_cm2": {"r²SCAN+rVV10": 39.0, "PBEsol": 38.9, "LDA": 43.0}, "steepest_slope_as_a_field_there_and_back_MV_per_cm": {"r²SCAN+rVV10": [14.8, 15.6], "PBEsol": [17.5, 17.8], "LDA": [16.4, 16.6]}, "reversed_state's_energy_meV_per_formula_unit": {"r²SCAN+rVV10": 30.8, "PBEsol": 31.2, "LDA": 35.2}, "antipolar_shift_near_halfway_A": {"r²SCAN+rVV10": 0.27, "PBEsol": 0.27, "LDA": 0.26}, "r²SCAN+rVV10": {"note": "A structure on the way lies below both polar states, so they're only metastable against it.", "anions'_mean_travel_against_the_cations_A": 0.462, "effective_charge_of_an_anion_over_that_travel_e": -1.87, "images": {"charge_switched_uC_per_cm2": [0.0, 2.3, 5.8, 10.4, 15.2, 19.2, 24.5, 29.3, 33.8, 37.5, 40.0, 43.0, 45.4, 49.7, 54.7, 58.8, 63.0, 66.5, 69.1, 72.4, 75.0, 78.0], "energy_meV_per_formula_unit": [0.0, 2.7, 10.3, 19.3, 25.3, 26.6, 23.4, 15.4, 5.5, -4.8, -13.6, -14.4, -5.9, 4.3, 13.4, 20.5, 23.2, 24.5, 29.6, 33.2, 32.3, 30.8], "largest_force_left_eV_per_A": 0.05}}, "top": {"r²SCAN+rVV10": {"a_b_c_A": [5.346, 5.123, 5.042], "angles_deg": [90.6, 92.3, 90.0], "volume_per_cation_site_A3": 34.49, "by_element": {"Ca": {"coordination": 5.9, "bond_A": 2.31, "bader_charge_e": 1.58}, "Hf": {"coordination": 6.2, "bond_A": 2.118, "bader_charge_e": 2.72}, "O": {"coordination": 3.2, "bond_A": 2.126, "bader_charge_e": -1.37}}, "mean_anion_shifts_from_fluorite_A": {"tetragonal_along_a": 0.377, "polar_along_c": -0.183, "antipolar_along_c": 0.269}, "mean_stress_in_the_plane_GPa": 4.9}, "gap_eV": {"r²SCAN+rVV10": 4.01, "HSE06": 5.14}}}, "across the cation planes": {"motion": "The threefold oxygens go on through a plane of cations, by the Pbcm structure. That moves charge the opposite way to the other two routes.", "barrier_meV_per_formula_unit": {"r²SCAN+rVV10": 156.4, "r²SCAN": 170.7, "PBEsol": 155.3, "LDA": 148.2, "HSE06": 185.7}, "polarisation_uC_per_cm2": {"r²SCAN+rVV10": 66.9, "r²SCAN": 68.8, "PBEsol": 66.6, "LDA": 65.1}, "steepest_slope_as_a_field_there_and_back_MV_per_cm": {"r²SCAN+rVV10": [18.1, 18.2], "r²SCAN": [19.2, 19.1], "PBEsol": [18.2, 18.2], "LDA": [18.3, 18.3]}, "reversed_state's_energy_meV_per_formula_unit": {"r²SCAN+rVV10": 0.0, "r²SCAN": 0.0, "PBEsol": 0.0, "LDA": 0.0}, "r²SCAN+rVV10": {"anions'_mean_travel_against_the_cations_A": 0.722, "effective_charge_of_an_anion_over_that_travel_e": -2.05, "images": {"charge_switched_uC_per_cm2": [0.0, 7.3, 16.7, 29.8, 47.1, 66.9, 86.5, 103.6, 116.7, 126.5, 133.9], "energy_meV_per_formula_unit": [0.0, 8.0, 38.1, 87.8, 135.8, 156.4, 136.3, 89.5, 39.8, 8.0, 0.0], "largest_force_left_eV_per_A": 0.03}}, "top": {"r²SCAN+rVV10": {"a_b_c_A": [5.346, 5.123, 4.89], "angles_deg": [90.0, 89.7, 90.0], "volume_per_cation_site_A3": 33.48, "by_element": {"Ca": {"coordination": 5.4, "bond_A": 2.318, "bader_charge_e": 1.59}, "Hf": {"coordination": 6.3, "bond_A": 2.135, "bader_charge_e": 2.71}, "O": {"coordination": 3.2, "bond_A": 2.132, "bader_charge_e": -1.36}}, "mean_anion_shifts_from_fluorite_A": {"tetragonal_along_a": 0.337, "polar_along_c": 0.591, "antipolar_along_c": 0.591}, "mean_stress_in_the_plane_GPa": 8.4}, "gap_eV": {"r²SCAN+rVV10": 3.75, "HSE06": 4.89}}}}, "easiest_uniform_route": {"r²SCAN+rVV10": "with the layers changing roles", "PBEsol": "with the layers changing roles", "LDA": "with the layers changing roles"}, "lowest_free_path_found": {"search": "PET-MAD relaxed 14 paths, towards 3 reversed states. The one that was kept, by its r²SCAN+rVV10 top, began as the route with the layers changing roles, taken as a moving front. It has 2 high summits in PET-MAD, of which r²SCAN+rVV10 refined 1.", "barrier_meV_per_formula_unit": {"r²SCAN+rVV10": 32.0, "PBEsol": 31.2, "LDA": 38.4}, "note": "Its rows of oxygen are in step at its top, as at a saddle of uniform reversal, though a single atom can lead the motion there.", "PET-MAD": {"deepest_well_on_the_way_under_both_polar_states_meV_per_formula_unit": 34}, "r²SCAN+rVV10": {"barrier_eV_per_cell": 1.02, "rows_of_oxygen_at_the_top": {"under a fifth of the way": 0, "on their way": 0, "over four fifths of the way": 16}}, "top": {"r²SCAN+rVV10": {"a_b_c_A": [5.346, 5.123, 5.037], "angles_deg": [90.6, 91.8, 90.0], "volume_per_cation_site_A3": 34.47, "by_element": {"Ca": {"coordination": 5.9, "bond_A": 2.313, "bader_charge_e": 1.59}, "Hf": {"coordination": 6.2, "bond_A": 2.121, "bader_charge_e": 2.72}, "O": {"coordination": 3.2, "bond_A": 2.128, "bader_charge_e": -1.37}}, "mean_anion_shifts_from_fluorite_A": {"tetragonal_along_a": 0.372, "polar_along_c": -0.194, "antipolar_along_c": 0.268}, "mean_stress_in_the_plane_GPa": 5.4}, "gap_eV": {"r²SCAN+rVV10": 4.02, "HSE06": 5.14}}}, "changes": {"from": "HfO2 with Ca on 6.25% of the cation sites and compensating vacancies on 3.12% of the O sites, as a (001) film at 0% biaxial strain", "the barrier to uniform reversal by the tetragonal structure, in meV per formula unit": {"r²SCAN+rVV10": -8.6, "PBEsol": -6.9, "LDA": -4.8, "HSE06": -5.7, "methods_agree_on_the_sign": "yes among these, but there is no value in r²SCAN"}, "the barrier to uniform reversal with the layers changing roles, in meV per formula unit": "Not compared, as the two cases' bands pass by different structures halfway.", "the barrier to uniform reversal across the cation planes, in meV per formula unit": {"r²SCAN+rVV10": -0.4, "r²SCAN": 4.8, "PBEsol": -0.8, "LDA": -8.0, "HSE06": 5.8, "methods_agree_on_the_sign": "no"}, "the barrier on the lowest free path found, in meV per formula unit": {"r²SCAN+rVV10": 1.0, "PBEsol": 3.2, "LDA": 8.1, "methods_agree_on_the_sign": "too close to tell among these, but there is no value in r²SCAN", "note": "The other case's record lists a doubt on this. The two paths lead to different reversed states, by different routes, which the methods can rank differently. The two paths differ in kind, as only one has its rows in step at its top."}, "the polarisation that reverses by the tetragonal structure, in μC/cm²": {"r²SCAN+rVV10": -6.5, "PBEsol": -6.4, "LDA": -4.8, "methods_agree_on_the_sign": "yes among these, but there is no value in r²SCAN"}, "the polarisation that reverses across the cation planes, in μC/cm²": {"r²SCAN+rVV10": 2.2, "r²SCAN": 3.2, "PBEsol": 2.1, "LDA": 0.7, "methods_agree_on_the_sign": "yes"}}, "r²SCAN+rVV10_structure_at_the_top_with_the_layers_changing_roles": {"cell_A": [[10.692, 0.0, 0.0], [0.0, 10.246, 0.0], [-0.4, -0.113, 10.076]], "fractional_positions": {"Ca": "0.0153 0.9928 0.0315; 0.2336 0.4954 0.2749", "Hf": "0.0201 0.0151 0.5142; 0.9776 0.2666 0.2753; 0.9916 0.2651 0.7845; 0.0205 0.5041 0.0245; 0.0239 0.4887 0.5265; 0.9883 0.7600 0.2851; 0.9947 0.7450 0.7580; 0.2361 0.9916 0.2826; 0.2277 0.9850 0.7729; 0.2478 0.2223 0.9945; 0.2684 0.2642 0.5294; 0.2363 0.4947 0.7894; 0.2651 0.7641 0.0354; 0.2632 0.7501 0.5191; 0.5162 0.0002 0.0382; 0.5122 0.0067 0.5255; 0.4861 0.2512 0.2874; 0.4885 0.2680 0.7880; 0.5112 0.5158 0.0168; 0.5167 0.4951 0.5331; 0.4850 0.7645 0.2897; 0.4791 0.7643 0.7778; 0.7388 0.9906 0.2856; 0.7215 0.0008 0.7715; 0.7697 0.2406 0.0208; 0.7721 0.2638 0.5318; 0.7226 0.4933 0.2842; 0.7409 0.4971 0.7879; 0.7590 0.7488 0.0390; 0.7652 0.7506 0.5258", "O": "0.1870 0.0927 0.1166; 0.0725 0.1002 0.3462; 0.1876 0.1005 0.6020; 0.1027 0.1197 0.8675; 0.0891 0.3672 0.1516; 0.1291 0.3532 0.4123; 0.1186 0.3617 0.6597; 0.1375 0.3639 0.9061; 0.1844 0.5940 0.0767; 0.0737 0.6101 0.3737; 0.1782 0.6073 0.6219; 0.0655 0.5827 0.8416; 0.1266 0.8416 0.1660; 0.1388 0.8704 0.4127; 0.0889 0.8833 0.6548; 0.1349 0.8473 0.8953; 0.4225 0.1710 0.1052; 0.3263 0.1562 0.3618; 0.4391 0.1660 0.6099; 0.3362 0.1460 0.8421; 0.3942 0.3872 0.4077; 0.3646 0.3981 0.6651; 0.3812 0.3867 0.9264; 0.4280 0.6605 0.1168; 0.3292 0.6705 0.3585; 0.4323 0.6546 0.6100; 0.3348 0.6509 0.8657; 0.3693 0.9024 0.1596; 0.3889 0.8996 0.4109; 0.3444 0.8800 0.6584; 0.3910 0.8952 0.9086; 0.6720 0.1069 0.1230; 0.5752 0.0931 0.3561; 0.6830 0.1036 0.6042; 0.5834 0.1141 0.8709; 0.5495 0.3993 0.1729; 0.6394 0.3559 0.4082; 0.6162 0.3670 0.6637; 0.6380 0.3729 0.9143; 0.6757 0.5978 0.1114; 0.5737 0.6042 0.3725; 0.6855 0.5988 0.6147; 0.5861 0.6139 0.8583; 0.6096 0.8637 0.1602; 0.6403 0.8655 0.4128; 0.5905 0.8790 0.6617; 0.6536 0.8761 0.9154; 0.9205 0.1621 0.1138; 0.8270 0.1512 0.3709; 0.9355 0.1612 0.6141; 0.8415 0.1347 0.8604; 0.8217 0.3772 0.1625; 0.8836 0.3995 0.4073; 0.8666 0.3969 0.6611; 0.8864 0.3875 0.9096; 0.9301 0.6527 0.1146; 0.8152 0.6605 0.3508; 0.9311 0.6551 0.5926; 0.8348 0.6684 0.8673; 0.8547 0.8863 0.1540; 0.8882 0.8919 0.4165; 0.8435 0.8701 0.6947"}}, "notes_on_the_results": {"doubts": ["In r²SCAN, the reversed state of the route by the tetragonal structure relaxed to a structure nearer to the monoclinic phase. It ended 0.14 Å rms from the pure monoclinic phase, with 0 atoms over 0.7 Å from its sites, and 14% of the way to the tetragonal phase.", "In r²SCAN, the reversed state of the route with the layers changing roles relaxed to a structure nearer to the monoclinic phase. It ended 0.13 Å rms from the pure monoclinic phase, with 0 atoms over 0.7 Å from its sites, and 16% of the way to the tetragonal phase.", "The structure found as the top of the route with the layers changing roles lies no higher than an end of its path in HSE06 (29.5 meV per formula unit), so it's no top there, and isn't given as a barrier.", "In r²SCAN no saddle was found near the free path's top, so it has no value there.", "In PET-MAD the free path passes through a structure 34 meV per formula unit below both polar states. The barrier that is given counts from the start, and the climb out of that structure is larger.", "The structure found as the free path's top lies no higher than an end of its path in HSE06 (29.3 meV per formula unit), so it's no top there, and isn't given as a barrier."]}, "run_times": ["tighter r²SCAN+rVV10 relaxations of the phases in our DFT code, 6 runs (94 atoms): 59 to 148 s each on 8 vCPUs (AMD EPYC 9755, Intel Xeon).", "one route's r²SCAN+rVV10 relaxations and elastic bands in our DFT code, with starts and steps from PET-MAD, 4 runs (94 atoms): 1,121 to 3,486 s each on 8 vCPUs (AMD EPYC 9755).", "a search for paths with PET-MAD, and its r²SCAN+rVV10 saddles in our DFT code, 2 runs (94 atoms): 1,428 to 2,449 s each on 16 vCPUs (Intel Xeon 6975P-C).", "r²SCAN+rVV10 single points in our DFT code, with a search for lower electronic states and Bader charges (94 atoms): 2,334 s on 8 vCPUs (AMD EPYC 9755).", "the phases, bands and saddle relaxed again in r²SCAN, in our DFT code, with steps from PET-MAD (94 atoms): 1,907 s on 8 vCPUs (AMD EPYC 9755).", "tighter r²SCAN relaxations of the phases in our DFT code (94 atoms): 441 s on 8 vCPUs (AMD EPYC 9755).", "r²SCAN single points in our DFT code, with a search for lower electronic states (94 atoms): 658 s on 8 vCPUs (AMD EPYC 9755).", "the phases, bands and saddle relaxed again in PBEsol, in our DFT code, with steps from PET-MAD (94 atoms): 2,519 s on 8 vCPUs (AMD EPYC 9755).", "tighter PBEsol relaxations of the phases in our DFT code (94 atoms): 347 s on 8 vCPUs (AMD EPYC 9755).", "PBEsol single points in our DFT code, with a search for lower electronic states (94 atoms): 322 s on 8 vCPUs (AMD EPYC 9755).", "the phases, bands and saddle relaxed again in LDA, in our DFT code, with steps from PET-MAD (94 atoms): 2,676 s on 8 vCPUs (AMD EPYC 9755).", "tighter LDA relaxations of the phases in our DFT code (94 atoms): 279 s on 8 vCPUs (AMD EPYC 9755).", "LDA single points in our DFT code, with a search for lower electronic states (94 atoms): 244 s on 8 vCPUs (AMD EPYC 9755).", "HSE06 single points in our DFT code, with a search for lower electronic states, 2 runs (94 atoms): 14 to 81 s each on one H100.", "r²SCAN+rVV10 single points in our DFT code, with a search for lower electronic states and Berry phases (94 atoms): 4,267 s on 8 vCPUs (AMD EPYC 9755).", "r²SCAN single points in our DFT code, with a search for lower electronic states and Berry phases (94 atoms): 881 s on 8 vCPUs (AMD EPYC 9755).", "PBEsol single points in our DFT code, with a search for lower electronic states and Berry phases (94 atoms): 1,324 s on 8 vCPUs (AMD EPYC 9755).", "LDA single points in our DFT code, with a search for lower electronic states and Berry phases (94 atoms): 1,042 s on 8 vCPUs (AMD EPYC 9755)."]}